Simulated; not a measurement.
{"formula": "NHS2O4Cl2", "space_group": "P2_1/c", "property": "spin–orbit splittings at the band edges", "method": {"name": "r²SCAN with spin–orbit coupling", "program": "dft", "known_error": "In our tests on 11 semiconductors with no atom heavier than tellurium, r²SCAN's split-off energies were typically 5% under the measured ones (in Carrier and Wei, arXiv:cond-mat/0403409), while its gaps are usually too narrow, and its spin splittings have had only one test against measurement (Sakano et al., arXiv:1205.3005)."}, "notes": ["The bands, and so the gap, were made self-consistent with spin–orbit coupling, with no atom moved.", "The crystal has an inversion, which with time reversal keeps every level twofold, so no band's spins are split.", "Coordinates of k are in the reciprocal axes of the conventional cell.", "The remaining notes are on the crystal's structure and ground state.", "In a crystal of molecules, the gap in r²SCAN+rVV10 was typically 35 to 45% narrower than by G₀W₀ in our tests."], "structure": {"cell": {"a": 7.618, "b": 9.761, "c": 9.172, "beta": 110.3}, "sites": [["N", "4e", 0.1175, 0.2406, 0.2536], ["H", "4e", 0.1391, 0.2211, 0.3687], ["S", "4e", 0.0848, 0.6881, 0.3733], ["S", "4e", 0.3061, 0.2231, 0.7134], ["Cl", "4e", 0.24, 0.6394, 0.9072], ["Cl", "4e", 0.4045, 0.093, 0.1808], ["O", "4e", 0.0578, 0.6581, 0.5159], ["O", "4e", 0.1598, 0.5925, 0.294], ["O", "4e", 0.2519, 0.152, 0.5683], ["O", "4e", 0.4359, 0.1662, 0.8513]], "relaxed_in": "r²SCAN+rVV10", "starting_structure": "a measured one from the Crystallography Open Database"}, "values": {"r²SCAN_gap_without_the_coupling_eV": 4.77, "r²SCAN_gap_with_the_coupling_eV": 4.77, "valence_top_at": "near k = (0.54, 0, −0.37)", "conduction_bottom_at": "Γ", "valence_spin_splitting_meV": 0, "valence_spin_splitting_coefficient_α_eV_Å": 0, "conduction_spin_splitting_meV": 0, "conduction_spin_splitting_coefficient_α_eV_Å": 0}, "ground_state": {"method": "r²SCAN+rVV10", "program": "dft", "energy_above_hull_meV_per_atom": 94, "magnetic_order": "none"}, "notes_on_the_results": {"notes": ["Without the coupling, neither edge is a threefold level that lies clear of the other bands, so no split-off energy is given."]}, "run_times": {"this_property": ["r²SCAN single point, 2 runs (40 atoms): 15 s (20 k-points) and 31 s (72 k-points) on 16 vCPUs (Intel Xeon).", "r²SCAN single point with band energies, 2 runs (40 atoms, 20 k-points): 14 s (bands at 30 k-points) and 43 s (bands at 69 k-points) on 16 vCPUs.", "r²SCAN+SOC single point with band energies (40 atoms, 20 k-points, with a search for the band edges over many further k-points): 47 s on 16 vCPUs (Intel Xeon).", "Together these used 40 vCPU-minutes."]}}